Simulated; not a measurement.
{"step": "Zn(C2H5)2F* → Zn(C2H5)2* + F*", "face": "Mo(110)", "about": "Part of a network of reactions for the thermal atomic layer deposition of Mo on itself. The slab was cut from the crystal at rev-vdW-DF2's lattice (a = 3.149 Å), and is 6.7 Å thick, with its lowest 50% of atoms held. In rev-vdW-DF2's tests of this slab with Cl, CO and an adatom, a finer k-mesh than the energies' moved an energy of adsorption by up to 0.03 eV (1.5%), a wider cell (where the site was the same) by 0.02 eV (0.8%), and more held layers by 0.02 eV (0.9%), where the percentages are of those energies' mean size. ", "method": "Plane-wave PAW DFT in our DFT code. rev-vdW-DF2 made the structures and vibrations, from starts that learned potentials proposed, and r²SCAN+rVV10, optB88-vdW and RPBE are single points on those structures. optB88-vdW is close kin to rev-vdW-DF2, so their agreement shows little, and RPBE has no dispersion, so it binds large fragments too weakly. A star marks what is adsorbed. Each fragment is alone in its cell on a clean face, where a film that grows is crowded and rough. Energies are electronic, with no zero-point energy unless they say so. The slab is Mo64, with its lowest 32 atoms held, in a cell of 1.12 nm² by 25 Å, with a dipole correction. Its k-mesh is 2×2 shifted for structures and 3×3 for energies, which are extrapolated from a Gaussian smearing of 0.2 eV. Each energy had a search for lower electronic states. rev-vdW-DF2's also tested for a magnet, and the other methods have spin only where it found one. Wavenumbers are with the slab held still, so by the reduced mass the stretch of a bond to one of its atoms is too low, by up to about half where that atom is much the lighter. Reactants and products are each at their lowest found, and apart, from runs that aren't among those timed here. For a metal complex that any cycle doses, a whole silane, H2, O2, O3 and N2O, that is only among the forms in which it lands from the gas. Atoms count as bonded within 1.22 times the sum of their covalent radii plus 0.1 Å, and hollows of different stacking aren't told apart.", "search": "The learned potential PET-MAD began 18 scans and 40 guesses with the bonds half made, and refined the lowest, which it also tried at 24 other places. Another learned potential climbed from 32 copies of the lowest tops. A second search began from a low pose of Zn(C2H5)2F* that DFT had relaxed, and DFT also tried pulling that apart. DFT tried 2 of the lowest paths, and a lower one may exist. Moves between sites and conformers are taken to be faster than the step. One calculator jumped between all these structures, which is the likely cause of any warning on its trajectory's energy.", "known_errors": ["Against 15 barriers of small molecules on Ru, Rh, Ir and NiAl, derived from measurements (three are those of functionals that match molecular beams, one of them RPBE), the mean absolute error was 0.41 eV (46% of the mean size) in rev-vdW-DF2, 0.50 (55%) in r²SCAN+rVV10, 0.35 (39%) in optB88-vdW and 0.16 (18%) in RPBE. On average rev-vdW-DF2 put the 7 from the gas 0.56 eV (77%) too low, the 5 splittings on the surface 0.29 eV (31%) too low and the 3 recombinations 0.28 eV (22%) too high. In rev-vdW-DF2, 29 differences between them of over 0.2 eV (0.87 on average) were 58% off, and 86% had the right sign. So rev-vdW-DF2 missed our pass mark (0.2 eV and 25%, with differences under 50% off and 85% right in sign). RPBE met it. Trends between faces are barely tested. No measured case had a halogen, a precursor or a large ligand, or was on Mo or a silicide.", "In all 26 whole reactions that were checked against tabulated enthalpies (of metal halides, carbonyls and RuO₄), all four methods put the way from the gaseous precursor to the film too far uphill, by a mean 1.6 to 1.9 eV a molecule (47% to 57% of the mean size). Their spread doesn't show this error, and how it's shared among the steps is unknown.", "A random 162 steps were searched again on PET-MAD alone, about three times as hard and from another seed. In rev-vdW-DF2 its top was over 0.1 eV lower (about 14% of a typical barrier) in 24, and that much higher in 11. Only 10 of the lower ones were converged saddles that lead to the products, and those were at most 0.5 eV lower.", "As a test of the program alone, VASP made r²SCAN+rVV10 single points on the same structures for 1099 steps of smaller fragments without spin. Its barriers differed from our DFT code's by a mean 0.004 eV (0.6% of their mean size), and by at most 0.03."], "outcome": "In DFT a rough band between a minimum of the reactants and one of the products showed no saddle above both, so the top is the highest minimum on it.", "top_above_the_reactants_eV": {"rev-vdW-DF2": 0.0, "r²SCAN+rVV10": 0.0, "optB88-vdW": 0.0, "RPBE": 0.0, "range": "0.00 eV, of values near zero (0.00 eV without RPBE)"}, "reaction_energy_eV": {"rev-vdW-DF2": -0.21, "r²SCAN+rVV10": -0.22, "optB88-vdW": -0.24, "RPBE": -0.39, "range": "0.18 eV, 68% of their mean size (0.03 eV without RPBE)", "signs": "agree"}, "rates": {"about": "By transition-state theory, at kT/h over the highest in free energy of the top and the two sides, with no tunnelling, diffusion or count of equivalent paths. Where two fragments meet, a constant is per site, and is to be multiplied by both coverages. The adsorbate's atoms vibrate harmonically on a rigid slab, with imaginary modes and those under 50 cm⁻¹ raised to that, which understates the entropy of what is loosely bound.", "°C": [200, 300, 400], "forward": {"rev-vdW-DF2_zero_point_change_to_the_top_eV": 0.0, "rev-vdW-DF2_prefactor_over_the_top_at_300_°C_per_s": "1.1e+13", "log10_rate_constant_per_s": {"rev-vdW-DF2": [12.9, 13.0, 13.1], "r²SCAN+rVV10": [12.9, 13.0, 13.1], "optB88-vdW": [12.9, 13.0, 13.1], "RPBE": [13.0, 13.0, 13.1], "range": [0.1, 0.0, 0.0], "range_without_RPBE": [0.0, 0.0, 0.0]}}, "backward": {"rev-vdW-DF2_zero_point_change_to_the_top_eV": -0.04, "rev-vdW-DF2_prefactor_over_the_top_at_300_°C_per_s": "1.1e+13", "log10_rate_constant_per_s": {"rev-vdW-DF2": [11.1, 11.5, 11.8], "r²SCAN+rVV10": [11.0, 11.5, 11.8], "optB88-vdW": [10.8, 11.2, 11.6], "RPBE": [9.3, 10.0, 10.5], "range": [1.8, 1.5, 1.3], "range_without_RPBE": [0.3, 0.3, 0.2]}}}, "in_rev-vdW-DF2": {"apart": {"Zn(C2H5)2F*": "Zn to 3 Mo; C to 1 Mo (×2); F to 1 Mo", "Zn(C2H5)2*": "Zn to 4 Mo; C to 1 Mo; H to 1 Mo", "F*": "F to 3 Mo"}, "along_the_path": {"before": {"eV_against_the_top_on_the_structures_mesh": 0.0, "parting_Zn1–F16_Å": 2.46, "bonded": "Zn to 3 Mo; C to 1 Mo (×2); F to 1 Mo"}, "top": {"eV_against_the_top_on_the_structures_mesh": 0.0, "parting_Zn1–F16_Å": 2.46, "bonded": "Zn to 3 Mo; C to 1 Mo (×2); F to 1 Mo"}, "after": {"eV_against_the_top_on_the_structures_mesh": -0.27, "parting_Zn1–F16_Å": 3.73, "bonded": "Zn to 4 Mo; C to 1 Mo (×2); F to 3 Mo"}}, "at_the_top": {"bonds_to_the_slab_Å": {"Zn1–Mo(s)": [2.66, 2.67, 2.94], "C2–Mo(s)": [2.62], "C9–Mo(s)": [2.62], "F16–Mo(s)": [2.0]}, "own_bonds_Å": {"Zn1–C2": 2.02, "C2–C5": 1.53, "Zn1–C9": 2.02, "C9–C12": 1.53}, "bader_charge_e": -0.92, "bader_charges_e": {"Zn1": 0.56, "C2": -0.36, "C5": 0.04, "C9": -0.36, "C12": 0.04, "F16": -0.7}, "work_function_eV": {"clean": 4.84, "with_it": 4.26}, "d_band_centre_of_the_bonded_atoms_when_clean_eV": -0.21, "largest_move_of_a_slab_atom_Å": 0.11, "wavenumbers_cm-1": "40 53 56 75 86 102 112 121 134 150 158 194 231 249 251 412 434 440 482 509 857 872 930 933 991 992 1147 1149 1164 1169 1337 1340 1350 1351 1390 1392 1420 1422 2601 2612 2796 2807 2918 2920 2936 2937 2995 2997", "structure_Å": "Zn1 0.00 0.00 2.20; C2 -1.22 -1.53 2.70; H3 -1.78 -0.98 3.47; H4 -2.06 -1.83 2.01; C5 -0.55 -2.78 3.26; H6 0.02 -3.33 2.48; H7 -1.28 -3.48 3.68; H8 0.19 -2.54 4.03; C9 1.04 1.66 2.69; H10 1.03 2.56 2.02; H11 0.34 1.99 3.48; C12 2.45 1.44 3.24; H13 3.15 1.09 2.45; H14 2.48 0.66 4.01; H15 2.87 2.37 3.66; F16 2.01 -1.42 2.05; Mo(s) -1.08 -1.23 0.10; Mo(s) 1.67 -1.19 0.10; Mo(s) 0.80 1.42 0.09"}}, "run_times": ["a search for a fragment's poses with the learned potential PET-MAD (80 atoms): 1,220 s on 16 vCPUs (Intel Xeon).", "a search for a step's saddles with the learned potential PET-MAD, 2 runs (80 atoms): 546 to 878 s each on 16 vCPUs (AMD EPYC).", "rev-vdW-DF2 search for a saddle and its ends in our DFT code, with the learned potential PET-MAD choosing the steps, 3 runs (80 atoms): 883 to 2,402 s each on 16 vCPUs (AMD EPYC, Intel Xeon).", "rev-vdW-DF2 relaxation of a slab in our DFT code (64 atoms): 29 s on 16 vCPUs (AMD EPYC).", "rev-vdW-DF2 single point on a slab in our DFT code, with a search for lower electronic states, 3 runs (64 to 80 atoms): 20 to 281 s each on 16 vCPUs (AMD EPYC).", "r²SCAN+rVV10 single point on a slab in our DFT code, with a search for lower electronic states, 2 runs (64 to 80 atoms): 166 to 344 s each on 16 vCPUs (AMD EPYC, Intel Xeon).", "optB88-vdW single point on a slab in our DFT code, with a search for lower electronic states, 2 runs (64 to 80 atoms): 41 to 130 s each on 16 vCPUs (AMD EPYC, Intel Xeon).", "RPBE single point on a slab in our DFT code, with a search for lower electronic states, 2 runs (64 to 80 atoms): 45 to 71 s each on 16 vCPUs (AMD EPYC).", "searches for saddles and their ends with a learned potential, and not DFT (80 atoms): 16 s on one shared H100.", "rev-vdW-DF2 force constants of an adsorbate by finite differences in our DFT code, 3 runs (80 atoms): 444 to 796 s each on 16 vCPUs (AMD EPYC, Intel Xeon)."]}